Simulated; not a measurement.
{"defect": "interstitial H", "place": "2.8 Å into the Al₀.₂₅Ga₀.₇₅As from interface 1, the (001) interface of GaAs under Al₀.₂₅Ga₀.₇₅As", "stack": "Al₀.₂₅Ga₀.₇₅As on GaAs(001)", "series": ["interstitial H in a stack of Al₀.₂₅Ga₀.₇₅As on GaAs(001), by its depth at interface 1, the (001) interface of GaAs under Al₀.₂₅Ga₀.₇₅As"], "model": "The clean cell has 192 atoms and is 11.3 × 11.3 Å in the plane. It repeats 18 Å of GaAs and 16 Å of Al₀.₂₅Ga₀.₇₅As, with no vacuum. The cell is a coherent (001) superlattice of 18 Å of GaAs and 16 Å of Al₀.₂₅Ga₀.₇₅As, with GaAs's r²SCAN lattice constant in the plane (a = 5.668 Å). An alloy is ordered, so that each site's four neighbours have their sublattice's mean composition, and its band edges differ somewhat from a random one's. The alloy's cation planes are in turn pure Ga and half Al, so its nearest Al lies 3.5 Å from interface 1 and 0.7 Å from interface 2. It was built from the ideal lattices, and r²SCAN relaxed its atoms and its period.", "method": "Plane-wave PAW DFT in our DFT code, with waves that fade out about a cutoff of 510 eV and end at 561, the one k-point (¼, ¼, ¼) and 0.01 eV of Gaussian smearing. The meta-GGA r²SCAN and the screened hybrid HSE06 each relaxed all the atoms, at a fixed lattice. The learned potential PET-MAD, which knows no charge, relaxed 74 starts near this site and proposed 32 forms. Rough neutral single points, and then the relaxed states' orbitals, suggested which charges could be stable with the Fermi level between about -0.2 and 1.5 eV on HSE06's scale below. No charge past ±4 was tried, nor past ±2 in a cell that differs from the clean one only by an O atom or an added H. r²SCAN relaxed the likeliest forms, and some that were built by rule, with the charge +1, 0 or −1. In each charge that it held, it also relaxed any new form among the lowest two that another learned potential found from those forms and 32 or more distortions. That search had two rounds, whose starts and forms are counted together, repeats included. The second had more and other distortions, and handed up to twice as many forms to r²SCAN. HSE06 relaxed the lowest of them and further starts, with the charge +1, 0 or −1. Each charge's lowest state was then solved again, in every functional, with a free spin and a search for lower electronic states. A charge counts only if it stays at the defect. Its periodic images are removed by this study's own solution of Komsa and Pasquarello's model, with a Gaussian charge and a fitted dipole between layers of calculated permittivity, lined up at the far atoms. As a check, HSE06 relaxed each state again in a cell of twice the area, without that search. A layer's band edges are calculated apart, in the same functional on a k-mesh, and lined up by the potential at its inner atoms. They are the bulk material's, and lack a thin layer's confinement, though a monolayer's are those of the lone sheet. A crystal's have r²SCAN's shift from spin–orbit coupling, which nothing else has, and a glass's lie in the tails of its bands. No energy has vibrations or temperature.", "known_errors": "Against 10 measured levels of dangling bonds at Si and SiC under SiO₂, HSE06 was 0.58 eV off on average (28% of the gap). That failed our check, as it did no better between like cases than predicting no change. On Si its +1/0 levels were on average 0.31 eV too low (28%), and its 0/−1 levels 0.13 eV too high (12%). On SiC those of a C adatom over a second-layer C, which may not be the measured centre, were 2.01 eV too high (62%). Against 46 measured levels of main-group defects in bulk crystals, placed in the middle of such stacks' channels, HSE06 gave a value for 43, and was 0.13 eV off on average (7% of the gap). That missed our marks, but beat predicting no change between like cases. Against 24 measured levels of transition metals placed likewise, HSE06 was 0.18 eV off on average (13% of the gap). That passed our check. Against 7 measured valence offsets of heterojunctions, HSE06 was 0.12 eV off on average (23% of their size). That missed our marks, but beat predicting no change between like cases. HSE06's isotropic hyperfine couplings were a median of 22% from 9 measured ones. That missed our marks, but beat predicting no change between like cases. A 4×4 k-mesh moved r²SCAN's formation energies of seven defects by up to 0.03 eV (about 1%) in a stack on Si that is 12 Å wide, and a Si vacancy's by 0.18 eV (about 5%) in one of 11 Å. The search for forms had one round unless the method says two, and it can miss a lower one, above all in a glass. After one round, a harder search put some charge over 0.1 eV lower in r²SCAN in 18 of 70 random defects, by 0.55 eV on average (19% of those formation energies) and up to 1.3. After two, a third round did so in 8 of 50 others, by 0.47 eV on average (23% of those formation energies) and up to 1.0. A state with fewer than two unpaired electrons had our DFT code's light search for lower electronic states, and its standard one lowered none of 180 such states. In 139 defects, VASP's r²SCAN levels on the same structures differed by 0.02 eV on average (0.8% of the first layer's HSE06 gap).", "notes": ["In charge +1 it lies 0.1 Å into the GaAs from interface 1, the (001) interface of GaAs under Al₀.₂₅Ga₀.₇₅As."], "conventions": "Edges, levels and orbitals count from each functional's own valence edge of GaAs, where that layer comes nearest to the defect. A formation energy has the Fermi level there, and exchanges atoms with H₂ molecules. Atoms keep their numbers in the clean stack. The near atoms' places count from the defect's centre, with z across the layers. Each is at its periodic image nearest that, so a bond may cross the cell's edge. An IAO charge is an atom's charge in our DFT code's intrinsic atomic orbitals. A distortion includes any shift of whole layers against each other, which so small a cell can exaggerate.", "band_edges_eV": {"HSE06": {"GaAs": {"valence": 0.0, "conduction": 1.25}, "Al₀.₂₅Ga₀.₇₅As": {"valence": -0.14, "conduction": 1.44}}, "HISS": {"GaAs": {"valence": 0.0, "conduction": 1.62}, "Al₀.₂₅Ga₀.₇₅As": {"valence": -0.15, "conduction": 1.8}}, "TASK": {"GaAs": {"valence": 0.0, "conduction": 1.56}, "Al₀.₂₅Ga₀.₇₅As": {"valence": -0.16, "conduction": 1.76}}, "r²SCAN": {"GaAs": {"valence": 0.0, "conduction": 0.85}, "Al₀.₂₅Ga₀.₇₅As": {"valence": -0.14, "conduction": 1.06}}, "G₀W₀ from HSE06, in the bulk crystal, on HSE06's scale, with no like correction to the defect's levels": {"known_error": "G₀W₀'s edges aren't shown to be better than the hybrids'. It has no vertex terms or vibrations, its gap of Si is 1.41 eV, or 26% over the 1.12 measured at room temperature, and a start from r²SCAN made seven crystals' gaps 6 to 15% narrower.", "GaAs": {"valence": -0.58, "conduction": 0.91}, "Al₀.₂₅Ga₀.₇₅As": {"valence": -0.73, "conduction": 1.12}}}, "lowest held charges as the Fermi level rises through the gap of GaAs": {"HSE06": ["+1", "−1"], "HISS": ["+1", "−1"], "TASK": ["+1", "−1"], "r²SCAN": ["+1", "−1"]}, "charge_transition_levels": [{"charges": "+1/0", "eV": {"HSE06": 1.21, "HISS": 1.4, "TASK": 1.19, "r²SCAN": 0.93}, "against GaAs": {"in the gap": ["HSE06", "HISS", "TASK"], "over the conduction edge": ["r²SCAN"]}, "in_HSE06": {"both_charges_can_be_the_lowest": false, "mass_weighted_distortion_angstrom_root_u": 10.1, "note": "The two charges differ in their bonds, so the distortion and any relaxation energy include that rebonding, which may have a barrier.", "from the edges of GaAs, eV": {"over_valence": 1.21, "under_conduction": 0.04}, "from the edges of Al₀.₂₅Ga₀.₇₅As, eV": {"over_valence": 1.35, "under_conduction": 0.23}, "at the fixed atoms of charge +1": {"vertical_level_eV": 1.44, "relaxation_energy_eV": 0.23}, "at the fixed atoms of charge 0": {"vertical_level_eV": 0.83, "relaxation_energy_eV": 0.38}, "eV in a cell of twice the area": 1.26}}, {"charges": "+1/−1", "eV": {"HSE06": 0.66, "HISS": 0.88, "TASK": 0.62, "r²SCAN": 0.45}, "against GaAs": {"in the gap": ["HSE06", "HISS", "TASK", "r²SCAN"]}, "in_HSE06": {"both_charges_can_be_the_lowest": true, "mass_weighted_distortion_angstrom_root_u": 8.6, "note": "The two charges differ in their bonds, so the distortion and any relaxation energy include that rebonding, which may have a barrier.", "from the edges of GaAs, eV": {"over_valence": 0.66, "under_conduction": 0.59}, "from the edges of Al₀.₂₅Ga₀.₇₅As, eV": {"over_valence": 0.8, "under_conduction": 0.77}, "eV in a cell of twice the area": 0.67}}, {"charges": "0/−1", "eV": {"HSE06": 0.11, "HISS": 0.36, "TASK": 0.05, "r²SCAN": -0.02}, "against GaAs": {"in the gap": ["HSE06", "HISS", "TASK"], "under the valence edge": ["r²SCAN"]}, "in_HSE06": {"both_charges_can_be_the_lowest": false, "mass_weighted_distortion_angstrom_root_u": 8.7, "note": "The two charges differ in their bonds, so the distortion and any relaxation energy include that rebonding, which may have a barrier.", "from the edges of GaAs, eV": {"over_valence": 0.11, "under_conduction": 1.14}, "from the edges of Al₀.₂₅Ga₀.₇₅As, eV": {"over_valence": 0.25, "under_conduction": 1.32}, "eV in a cell of twice the area": 0.08}}], "U = E(q+1) + E(q−1) − 2E(q), in eV, by q": {"0": {"HSE06": -1.1, "HISS": -1.05, "TASK": -1.14, "r²SCAN": -0.95}}, "charge_states": [{"charge": "+1", "formation_energy_eV": {"HSE06": 0.82, "HISS": 0.65, "r²SCAN": 0.99}, "in_HSE06": {"net_spin_moment_mu_B": 0, "atoms": [{"atom": "H193", "bonds_angstrom": {"As98": 1.528, "Ga106": 1.883}, "bond_angles_degrees": [178.9], "iao_charge": -0.05}, {"atom": "As98", "bonds_angstrom": {"H193": 1.528, "Ga90": 2.47, "Ga110": 2.47, "Ga94": 2.471}, "bond_angles_degrees": [101.6, 101.7, 102.0, 115.8, 115.9, 116.1], "iao_charge": 0.11, "iao_charge_in_the_clean_stack": -0.08}, {"atom": "Ga106", "bonds_angstrom": {"H193": 1.883, "As120": 2.404, "As104": 2.405, "As114": 2.406}, "bond_angles_degrees": [96.1, 97.6, 97.9, 118.2, 118.3, 118.8], "iao_charge": 0.21, "iao_charge_in_the_clean_stack": 0.09}], "new_bonds_angstrom": {"As98–H193": 1.53, "Ga106–H193": 1.88}, "broken_bonds_angstrom": {"As98–Ga106": 3.41}, "largest_move_of_a_host_atom_angstrom": {"within 5 Å": 0.57, "beyond": 0.08}, "included_correction_for_periodic_images_eV": 0.04, "near_atoms_angstrom": {"As114": [-0.65, 0.75, -0.56], "Ga126": [0.73, -0.75, 0.84], "Ga106": [-2.43, -0.41, -1.7], "Ga109": [0.74, 2.13, -2.06], "As118": [2.14, -2.14, -0.61], "Al121": [-2.11, 2.15, 0.84], "As134": [2.15, 0.7, 2.22], "As130": [-0.7, -2.15, 2.24], "H193": [-1.36, -1.49, -2.81], "As102": [2.16, 0.69, -3.46], "Ga108": [3.56, -0.73, -2.04], "As117": [2.14, 3.53, -0.61], "As136": [-3.52, 0.7, 2.23], "As120": [-3.59, -2.18, -0.56], "Ga110": [0.81, -3.64, -2.0], "As129": [-0.69, 3.54, 2.25], "As98": [-0.47, -2.37, -3.69], "As104": [-3.57, 0.73, -3.49], "Ga94": [0.82, -0.69, -4.97], "Ga90": [-2.15, -3.65, -4.97]}}, "change of HSE06's formation energy in a cell of twice the area, eV": 0.02, "higher_forms_without_the_electronic_search": {"r²SCAN": [{"eV_higher": 0.06, "net_spin_moment_mu_B": 0, "new_bonds_angstrom": {"Ga106–H193": 1.85, "As114–H193": 1.54}, "broken_bonds_angstrom": {"Ga106–As114": 3.39}}]}}, {"charge": "0", "formation_energy_eV": {"HSE06": 2.03, "HISS": 2.06, "r²SCAN": 1.92}, "in_HSE06": {"net_spin_moment_mu_B": 1, "atoms": [{"atom": "H193", "bonds_angstrom": {"Ga126": 1.671, "As114": 1.708}, "bond_angles_degrees": [176.9], "iao_charge": -0.07}, {"atom": "As114", "bonds_angstrom": {"H193": 1.708, "Al121": 2.409, "Ga106": 2.426, "Ga109": 2.426}, "bond_angles_degrees": [98.0, 98.1, 100.1, 117.6, 117.8, 117.8], "iao_charge": -0.08, "iao_charge_in_the_clean_stack": -0.14}, {"atom": "Ga126", "bonds_angstrom": {"H193": 1.671, "As118": 2.424, "As134": 2.432, "As130": 2.432}, "bond_angles_degrees": [101.1, 103.6, 103.6, 115.3, 115.3, 115.3], "iao_charge": 0.06, "iao_charge_in_the_clean_stack": 0.09}], "new_bonds_angstrom": {"As114–H193": 1.71, "Ga126–H193": 1.67}, "broken_bonds_angstrom": {"As114–Ga126": 3.38}, "largest_move_of_a_host_atom_angstrom": {"within 5 Å": 0.56, "beyond": 0.1}, "hirshfeld_spins": {"As114": 0.33, "Ga126": 0.19, "H193": 0.05}, "hyperfine_couplings_MHz": [{"atom": "Ga126", "isotope": "Ga-69", "isotropic": 1043.3, "principal_values": [978.9, 979.5, 1171.4]}, {"atom": "As114", "isotope": "As-75", "isotropic": 293.1, "principal_values": [168.5, 171.0, 539.9]}, {"atom": "As118", "isotope": "As-75", "isotropic": 52.9, "principal_values": [45.0, 47.4, 66.2]}, {"atom": "H193", "isotope": "H-1", "isotropic": 14.0, "principal_values": [-3.7, -3.7, 49.4]}], "localised_orbitals": [{"eV": 0.89, "spin": "up", "filling": 1.0, "share_on_the_near_atoms": 0.71, "largest_shares": {"As114": 0.27, "H193": 0.15, "Ga126": 0.12}}], "included_correction_for_periodic_images_eV": 0.0, "near_atoms_angstrom": {"H193": [0.0, 0.0, 0.0], "Ga126": [0.95, -0.95, 1.0], "As114": [-1.01, 1.01, -0.95], "Ga109": [0.73, 2.2, -2.14], "Ga106": [-2.2, -0.74, -2.14], "Al121": [-2.18, 2.18, 0.8], "As118": [2.22, -2.22, -0.63], "As134": [2.23, 0.68, 2.28], "As130": [-0.68, -2.23, 2.28], "As102": [2.14, 0.69, -3.46], "As98": [-0.69, -2.14, -3.46], "As117": [2.14, 3.51, -0.62], "As120": [-3.51, -2.15, -0.62], "Ga108": [3.57, -0.73, -2.04], "Ga110": [0.72, -3.57, -2.04], "As129": [-0.68, 3.5, 2.21], "As136": [-3.5, 0.68, 2.21]}}, "change of HSE06's formation energy in a cell of twice the area, eV": 0.07, "higher_forms_without_the_electronic_search": {"HSE06": [{"eV_higher": 0.15, "net_spin_moment_mu_B": 1, "new_bonds_angstrom": {"As98–H193": 1.62}}], "r²SCAN": [{"eV_higher": 0.1, "net_spin_moment_mu_B": 1, "new_bonds_angstrom": {"Ga106–H193": 1.65, "As114–H193": 1.73}, "broken_bonds_angstrom": {"Ga106–As114": 3.38}}, {"eV_higher": 0.19, "net_spin_moment_mu_B": 1, "new_bonds_angstrom": {"As98–H193": 1.61}}]}}, {"charge": "−1", "formation_energy_eV": {"HSE06": 2.14, "HISS": 2.41, "r²SCAN": 1.9}, "in_HSE06": {"net_spin_moment_mu_B": 0, "atoms": [{"atom": "H193", "bonds_angstrom": {"Al122": 1.69}, "iao_charge": -0.25}], "new_bonds_angstrom": {"Al122–H193": 1.69}, "largest_move_of_a_host_atom_angstrom": {"within 5 Å": 0.55, "beyond": 0.11}, "included_correction_for_periodic_images_eV": 0.04, "near_atoms_angstrom": {"As114": [-0.7, 0.68, -0.61], "Ga126": [0.7, -0.76, 0.81], "H193": [-0.83, -2.29, -0.52], "Ga109": [0.71, 2.08, -2.03], "Ga106": [-2.12, -0.78, -1.99], "Al121": [-2.11, 2.1, 0.79], "As118": [2.14, -2.16, -0.61], "As134": [2.16, 0.7, 2.2], "As130": [-0.66, -2.13, 2.32], "Al122": [-1.79, -3.25, 0.47], "As102": [2.13, 0.67, -3.46], "As98": [-0.71, -2.17, -3.46], "Ga110": [0.68, -3.58, -1.99], "As117": [2.15, 3.49, -0.63], "Ga108": [3.55, -0.75, -2.03], "As129": [-0.7, 3.5, 2.23], "As136": [-3.52, 0.68, 2.21], "As120": [-3.65, -2.13, -0.64]}}, "change of HSE06's formation energy in a cell of twice the area, eV": 0.03, "higher_forms_without_the_electronic_search": {"r²SCAN": [{"eV_higher": 1.1, "net_spin_moment_mu_B": 0, "new_bonds_angstrom": {"As98–H193": 1.63}}, {"eV_higher": 1.29, "net_spin_moment_mu_B": 0, "new_bonds_angstrom": {"Ga126–H193": 1.54}, "broken_bonds_angstrom": {"As114–Ga126": 3.71}}]}}], "agreement_of_the_functionals": {"formation_energies_of_one_sign": "3 of 3"}, "run_times": ["r²SCAN relaxation in our DFT code (192 atoms): 116 s on 16 vCPUs (AMD EPYC).", "search of the defect's forms with the learned potential PET-MAD, 2 runs (193 atoms): 153 to 159 s each on 16 vCPUs (Intel Xeon).", "r²SCAN single point with a search for lower states in our DFT code (192 atoms): 127 s on 32 vCPUs (AMD EPYC).", "r²SCAN rough single points on the proposed forms in our DFT code, 5 runs (193 atoms): 280 to 303 s each on 16 vCPUs (AMD EPYC 9755).", "r²SCAN relaxation in our DFT code, 19 runs (193 atoms): 12 to 23 s each on one H100.", "relaxations with a learned potential, and not DFT, 6 runs (193 atoms): 7 to 10 s each on one shared H100.", "r²SCAN single point with a search for lower states in our DFT code, 3 runs (193 atoms): 15 to 22 s each on one H100.", "HSE06 relaxation in our DFT code (192 atoms): 215 s on 32 vCPUs (AMD EPYC).", "HSE06 single point with a search for lower states in our DFT code, 6 runs (192 to 193 atoms): 55 to 77 s each on one H100.", "HSE06 relaxation in our DFT code, 10 runs (193 to 385 atoms): 19 to 120 s each on one H100.", "HISS single point with a search for lower states in our DFT code, 4 runs (192 to 193 atoms): 69 to 88 s each on one H100.", "TASK single point with a search for lower states in our DFT code, 3 runs (193 atoms): 16 to 22 s each on one H100.", "TASK single point with a search for lower states in our DFT code (192 atoms): 129 s on 32 vCPUs (AMD EPYC).", "HSE06 relaxation in our DFT code (384 atoms): 46 s on one H200."]}